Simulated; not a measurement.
{"formula": "Sr4OF6", "space_group": "P4_2/nmc", "property": "dielectric response", "method": {"name": "r²SCAN perturbation theory, at 0 K", "program": "dft", "known_error": "In our tests against measurements, in r²SCAN, electronic permittivities of main-group and closed-shell compounds were typically 4% too high (65 crystals), and static ones under 20 were 4% off (85, mostly measured at room temperature)."}, "notes": ["The indices and the reflectance, at normal incidence, hold well below the gap and above the vibrations, and the polarisability is by Clausius and Mossotti's relation. A single permittivity is a mean over directions, and the single index and the reflectance follow from the mean electronic permittivity. The principal indices are listed lowest first, and the birefringence is their spread.", "Tensors have x along a and y in the plane of a and b, and a Born tensor is that of the atom at its site's listed position, with a row for each direction of the field. An element's sites are numbered in the structure's order.", "The listed frequencies are harmonic, at Γ and transverse, with each degenerate set given once. Stability away from Γ wasn't calculated.", "The remaining notes are on the crystal's structure and ground state.", "The gap of a halide in r²SCAN is typically 25 to 35% too narrow, by our tests."], "structure": {"origin_choice": 2, "cell": {"a": 8.14, "c": 5.828}, "sites": [["Sr", "8g", 0.25, 0.0051, 0.046], ["O", "2a", 0.75, 0.25, 0.75], ["F", "4d", 0.25, 0.25, 0.2927], ["F", "8f", 0.5306, 0.4694, 0.25]], "relaxed_in": "r²SCAN", "starting_structure": "a calculated one from the Open Quantum Materials Database"}, "values": {"static_permittivity": 6.83, "electronic_permittivity": 2.3, "ionic_permittivity": 4.53, "refractive_index": 1.52, "principal_refractive_indices": [1.511, 1.518, 1.518], "birefringence": 0.007, "reflectance_below_the_gap": 0.042, "electronic_polarisability_Å3_per_formula_unit": 13.9, "static_permittivity_tensor": [[7.03, 0, 0], [0, 7.03, 0], [0, 0, 6.42]], "electronic_permittivity_tensor": [[2.3, 0, 0], [0, 2.3, 0], [0, 0, 2.28]], "born_charges_e": [{"site": "Sr", "mean": 2.34, "tensor": [[2.28, 0, 0], [0, 2.43, -0.25], [0, -0.22, 2.31]]}, {"site": "O", "mean": -2.07, "tensor": [[-2.19, 0, 0], [0, -2.19, 0], [0, 0, -1.83]]}, {"site": "F1", "mean": -1.24, "tensor": [[-1.26, 0, 0], [0, -1.26, 0], [0, 0, -1.22]]}, {"site": "F2", "mean": -1.2, "tensor": [[-1.18, 0.04, 0.08], [0.04, -1.18, 0.08], [0.1, 0.1, -1.24]]}], "infrared_active_frequencies_cm-1": [109, 132, 158, 176, 193, 206, 238, 238, 262, 298, 313, 356, 407], "permittivity_that_each_adds": [0.0, 0.35, 0.24, 0.13, 0.2, 1.12, 1.12, 0.56, 0.02, 0.36, 0.24, 0.02, 0.16], "other_optical_frequencies_cm-1": [86, 90, 93, 113, 114, 127, 130, 143, 163, 163, 170, 179, 187, 193, 199, 206, 206, 208, 208, 222, 222, 241, 259, 270, 280, 284, 285, 290, 301, 313, 341, 371, 420], "highest_polar_longitudinal_frequency_cm-1": 461}, "ground_state": {"method": "r²SCAN", "program": "dft", "energy_above_hull_meV_per_atom": 36, "magnetic_order": "none"}, "notes_on_the_results": {"notes": ["Of the 4.53 that the ions add to the mean permittivity, 1.12 comes from the vibration at 238 cm⁻¹ (kinetic energy 81% F and 19% Sr), 1.12 from that at 206 cm⁻¹ (80% F and 19% Sr) and 0.56 from that at 238 cm⁻¹ (85% F and 14% Sr). The lowest vibration that adds 0.1 or more is at 132 cm⁻¹ (76% Sr and 23% F), and adds 0.35. The polar vibrations' mean frequency, weighted by what each adds and taken over inverse squares, is 209 cm⁻¹.", "The lowest optical vibration's kinetic energy is 92% Sr, and the highest one's 81% O and 15% F.", "The structure's symmetry forbids piezoelectricity."]}, "run_times": {"this_property": ["r²SCAN DFPT Γ-point phonons, permittivity and Born charges with their ground state (22 atoms, 24 k-points, further k-points of its own for the field's response): 46 s on 16 vCPUs (Intel Xeon)."]}}